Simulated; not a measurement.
{"formula": "MnIrZnGa", "space_group": "F-43m", "property": "optical response and colour of a metal", "method": {"name": "r²SCAN", "program": "dft", "known_error": "In our tests on 21 metals, its reflectance near 633 nm missed the measured one by 4 percentage points in the median, but by 19 to 28 in copper, TiN and AuAl₂, and in an earlier test by 38 in VN."}, "notes": ["The spectrum is that of independent particles, without local fields or spin–orbit coupling. The free electrons' damping isn't calculated, but taken as 0.1 eV. The transitions between bands are smeared by 0.1 eV, and their lifetimes, which would smooth peaks and dips, are left out.", "A reflectance is a flat surface's at normal incidence, and the colour is that of its mirror reflection in daylight. They and ε are means over polarisations. The film is free-standing and has that mean ε, and the sunlight is AM1.5G. The sphere is far smaller than the wavelength, and a value for a range is a mean over photon energy. The dip is the lowest clear local minimum from 390 to 750 nm, and its place is only rough.", "These are the figures of the magnetic order that is given, and can change much with that order. The plasma energy and colour can be far off if the moments are false.", "The lowest plasmon is taken as the first energy at which ε₁ rises through zero with an ε₂ under 2, or under 5 if that zero is sharp. The strongest peak of energy loss can lie far higher. Over 8 eV ε₁ often grazes zero, so the plasmon can be many eV wide, and another zero could have counted. Its energy hasn't been tested against measurement.", "The remaining notes are on the crystal's structure and ground state.", "r²SCAN can give a metal moments that are too large, or that the real one lacks, and can choose the wrong order."], "structure": {"cell": {"a": 6.052}, "sites": [["Mn", "4a", 0, 0, 0], ["Ir", "4b", 0.5, 0.5, 0.5], ["Zn", "4c", 0.25, 0.25, 0.25], ["Ga", "4d", 0.75, 0.75, 0.75]], "relaxed_in": "r²SCAN", "starting_structure": "a calculated one from the Open Quantum Materials Database"}, "values": {"unscreened_plasma_energy_of_free_electrons_eV": 6.2, "lowest_plasmon_eV": 18.87, "interband_onset_eV": null, "reflectance_percent": {"450 nm": 39, "550 nm": 44, "633 nm": 46, "650 nm": 46}, "permittivity_at_633_nm": {"ε1": -0.08, "ε2": 12}, "dip_in_reflectance": {"wavelength_nm": 410, "reflectance_percent": 34}, "interband_ε2": {"0.5 eV": 26, "0.75 eV": 19, "1 eV": 14, "1.25 eV": 12, "1.5 eV": 12, "2 eV": 12, "3 eV": 8.1, "5 eV": 7.9}, "plasmonic_quality_−ε1/ε2_at_633_nm": 0.01, "colour_CIELAB": {"L*": 73, "a*": -2, "b*": 7, "C*": 7}, "sunlight_absorbed_by_an_opaque_piece_percent": 42, "daylight_through_a_10_nm_film_percent": 35, "absorption_of_a_small_sphere_in_water_um2_per_um3": {"400 to 700 nm": 21, "700 to 1350 nm": 8.5}, "mean_interband_ε2_from_800_to_2500_nm": 15}, "ground_state": {"method": "r²SCAN", "program": "dft", "energy_above_hull_meV_per_atom": 24, "magnetic_order": "ferromagnetic"}, "notes_on_the_results": {"notes": ["The mean ε₁ first rises through zero at 1.99 eV, but with an ε₂ of 12 that is too damped to count as a plasmon. The lowest zero that is sharp, or has little loss, is the plasmon at 18.87 eV.", "Up to 8 eV, the mean ε₂ of the transitions between bands has a local peak of 12 at 3.8 eV. It is already over 1 at 0.3 eV, the lowest energy that is looked at, so no onset is given. A clear window, in which it stays under 1 just above the plasmon, is looked for only where the plasmon lies under 5 eV.", "Between 0.5 and 5 eV, a small sphere of it in water absorbs with its most prominent peak at 2.80 eV, where its cross-section for each volume is 27 μm² per μm³ and ε is 1.1 + 8.6i. By 5 eV that cross-section has risen further, to 47. The sphere's plasmon needs ε₁ near −3.5 and a small ε₂."]}, "run_times": {"this_property": ["r²SCAN single point with independent-particle optics (4 atoms, 16×16×16 k-mesh, 60 bands, k·p interpolation between the k-points, spin-polarised): 2.4 min on 4 vCPUs (Intel Xeon)."]}}